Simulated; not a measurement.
{"formula": "BaRh2Ge2", "space_group": "I4/mmm", "property": "band gap", "method": {"name": "HSE06, without phonons or spin–orbit coupling", "program": "dft", "known_error": "In our tests HSE06 closed several narrow gaps, of up to 0.3 eV, and an optical one of 0.75 eV. A zero can also be false where the real crystal has a lower symmetry."}, "caution": "The crystal's structure or ground state is in some doubt; see the notes after the results.", "structure": {"cell": {"a": 4.186, "c": 12.217}, "sites": [["Ba", "2a", 0, 0, 0], ["Rh", "4d", 0, 0.5, 0.25], ["Ge", "4e", 0, 0, 0.3513]], "relaxed_in": "r²SCAN", "starting_structure": "a calculated one from the Materials Project"}, "values": {"band_gap_eV": 0.0}, "ground_state": {"method": "r²SCAN", "program": "dft", "energy_above_hull_meV_per_atom": 0, "band_gap_eV": 0.0, "magnetic_order": "none"}, "notes_on_the_results": {"notes": ["The remaining notes are on the crystal's structure and ground state.", "Learned potentials relaxed some other structures of this formula and put them higher, and DFT didn't calculate them, so one may still be lower."]}, "run_times": {"this_property": ["HSE06 single point with band energies (5 atoms, 147 k-points, bands at 5 k-points): 21 min on 16 vCPUs (AMD EPYC)."]}}